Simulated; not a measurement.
{"formula": "InSbO3", "space_group": "R-3", "property": "electric field gradients and quadrupole couplings", "method": {"name": "r²SCAN+rVV10", "program": "our DFT code", "known_error": "In our tests on 74 crystals, 83 quadrupole couplings of various elements lay typically 10% from the measured ones, and within 25% four times in five, though small ones can be far off."}, "notes": ["The gradients are for atoms at rest. Vzz is the tensor's principal value of largest size. A coupling is the size of eQVzz/h, for the isotope's tabulated quadrupole moment Q (Stone, IAEA, INDC(NDS)-0833, 2021).", "Spin–orbit coupling is left out, which can move the gradients at and beside In and Sb. In our tests it moved some heavy elements' by next to nothing, and Bi's in Bi₂Se₃ by over half.", "The remaining notes are on the crystal's structure and ground state.", "The gap in r²SCAN+rVV10 is typically 20 to 30% too narrow, by our tests."], "caution": "Some of these results are doubtful; see the notes after them.", "structure": {"cell": {"a": 5.366, "c": 20.01}, "sites": [["In", "6c", 0, 0, 0.1667], ["Sb", "6c", 0, 0, 0.3951], ["O", "18f", -0.0005, 0.3254, 0.4412]], "relaxed_in": "r²SCAN+rVV10", "starting_structure": "a calculated one from the Open Quantum Materials Database"}, "values": {"sites": {"In": {"Vzz_1e21_V_per_m2": 2.38, "asymmetry": 0.0, "isotope": "115In", "quadrupole_coupling_size_MHz": 44.5, "highest_NQR_line_MHz": 7.41}, "Sb": {"Vzz_1e21_V_per_m2": -32.1, "asymmetry": 0.0, "Vzz_axis": "along c", "isotope": "121Sb", "quadrupole_coupling_size_MHz": 421, "highest_NQR_line_MHz": 126}, "O": {"Vzz_1e21_V_per_m2": 8.69, "asymmetry": 0.92, "isotope": "17O", "quadrupole_coupling_size_MHz": 5.38, "highest_NQR_line_MHz": 1.44}}}, "ground_state": {"method": "r²SCAN+rVV10", "program": "our DFT code", "energy_above_hull_meV_per_atom": 59, "magnetic_order": "none"}, "repeats": [{"of": "a calculation of field gradients", "report": ["Electric field gradients at Sb, by VASP in r²SCAN+rVV10, for the crystal at rest. Vzz is the tensor's principal value of largest size, in 10²¹ V/m², and η its asymmetry. C_Q is the size of eQVzz/h, for ¹²¹Sb, which has spin 5/2 and Q = −543 mb. Every atom is held where it was in our DFT code's calculation of the field gradients.", "Sb: Vzz = −32.4 along c and η = 0, so ¹²¹Sb has C_Q = 425 MHz and its highest NQR line at 128 MHz.", "Vzz at other sites: In +2.89, O +8.86 (with η = 0.92, so of unsure sign).", "Spin–orbit coupling is left out, which can move the gradients at and beside In and Sb.", "In our tests in r²SCAN, gradients of over 10²¹ V/m² differed between the two codes by 2.5% in the median, and by 14% or more at one site in ten.", "The number of sites follows from the structure, which the repeat holds, so it isn't checked."]}], "notes_on_the_results": {"notes": ["By Löwdin's projections, Sb's p orbital along the axis of Vzz holds 0.89 electrons, and the two across it 0.51 each on average. These counts move charge from anions to cations, so they compare only between sites with like neighbours, and to about 0.03 electron. In our tests such counts followed large changes of a gradient, but not always those of about 10%.", "Where the asymmetry is near 1, Vzz's sign and axis say little."]}, "run_times": {"this_property": ["Our DFT code, r²SCAN+rVV10 single point with electric field gradients (10 atoms, 245 k-points): 16 s on 4 vCPUs (AMD EPYC).", "Our DFT code, r²SCAN+rVV10 single point (10 atoms, 245 k-points): 20 s on 4 vCPUs (AMD EPYC).", "Together these used 2.4 vCPU-minutes."]}}